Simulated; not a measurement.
{"step": "RuCl4* → RuCl3* + Cl*", "covered_by": "N(CH3)2*, 4 in the cell, or 4.1 a nm²", "face": "CsCl-type RuSi(110)", "about": "Part of a network of reactions for the thermal atomic layer deposition of RuSi on itself. The slab was cut from the crystal at rev-vdW-DF2's lattice (a = 2.931 Å), and is 6.3 Å thick, with its lowest 50% of atoms held and Ru and Si outermost. In rev-vdW-DF2 it had the lowest surface energy of 8 endings of 5 low-index faces that aren't polar, each in its smallest cell, at chemical potentials midway between those of the film's equilibria with its two neighbouring solids. In rev-vdW-DF2's tests of this slab with Cl, CO and an adatom, a finer k-mesh than the energies' moved an energy of adsorption by up to 0.03 eV (1.5%), a wider cell (where the site was the same) by 0.02 eV (1.1%), and more held layers by 0.04 eV (2.2%), where the percentages are of those energies' mean size. The film is taken to be this form of the crystal, though it may grow in another, or be amorphous.", "method": "Plane-wave PAW DFT in our DFT code. rev-vdW-DF2 made the structures and vibrations, from starts that learned potentials proposed, and r²SCAN+rVV10, optB88-vdW and RPBE are single points on those structures. optB88-vdW is close kin to rev-vdW-DF2, so their agreement shows little. RPBE has no dispersion, so it binds large fragments too weakly, to the slab and to each other. A star marks what is adsorbed. Energies are electronic, with no zero-point energy unless they say so. PET-MAD ran with D3 dispersion. The slab is Ru32Si32, with its lowest 32 atoms held, in a cell of 0.97 nm² by 25 Å, with a dipole correction. Its k-mesh is 2×2 shifted for structures and 3×3 for energies, which are extrapolated from a Gaussian smearing of 0.2 eV. Each energy had a search for lower electronic states. rev-vdW-DF2's also tested for a magnet, and the other methods have spin only where it found one. In a bond or a structure the slab's atoms are marked (s) and the layer's (l), and z is from the slab's highest atom under the layer alone. Atoms count as bonded within 1.22 times the sum of their covalent radii plus 0.1 Å, and hollows of different stacking aren't told apart. Wavenumbers are with the slab held still, so by the reduced mass the stretch of a bond to one of its atoms is too low, by up to about half where that atom is much the lighter. The layer is held still too, so the stretch of a heavy atom's bond to one of its light atoms can be several times too low. The layer's copies are spectators, and whatever the equation names is added to them. Every structure has that same count, which stay whole on the slab but are arranged anew, and its energy is taken against the layer alone, as its own search arranged it, which needn't be the lowest way. What is added can squeeze the spectators into the rest of a small cell, which can cost more than on a wide face at this coverage. Only a metal atom that is added, bare or in a complex, may bond to spectators, and not if one of its ligands is their like. Any other bond to one counts as another species, and so as another step. Whether such a layer would form, or last at a process's temperature, isn't tested here. Each reactant and product is at its lowest found, in a cell of its own with the whole layer. But RuCl4* was sought by landing the free molecule, so a lower form may lie behind a barrier. A path may pass through such a form, and the values still count from the given one.", "the_layer_alone_in_rev-vdW-DF2": {"copies_by_their_bonds": {"N to 1 Ru and 1 Si": 4}}, "search": "The learned potential PET-MAD began 18 scans and 40 guesses with the bonds half made, tried tops in 64 further arrangements of the spectators, and refined the lowest. DFT tried 2 of its lowest paths, and a lower one may exist. Moves between sites, of the spectators too, are taken to be faster than the step.", "known_errors": ["Against 15 barriers of small molecules on Ru, Rh, Ir and NiAl, derived from measurements (three are those of functionals that match molecular beams, one of them RPBE), the mean absolute error was 0.41 eV (46% of the mean size) in rev-vdW-DF2, 0.50 (55%) in r²SCAN+rVV10, 0.35 (39%) in optB88-vdW and 0.16 (18%) in RPBE. On average rev-vdW-DF2 put the 7 from the gas 0.56 eV (77%) too low, the 5 splittings on the surface 0.29 eV (31%) too low and the 3 recombinations 0.28 eV (22%) too high. In rev-vdW-DF2, 29 differences between them of over 0.2 eV (0.87 on average) were 58% off, and 86% had the right sign. So rev-vdW-DF2 missed our pass mark (0.2 eV and 25%, with differences under 50% off and 85% right in sign). RPBE met it. Trends between faces are barely tested. No measured case had a halogen, a precursor or a large ligand, or was on Mo or a silicide.", "In all 26 whole reactions that were checked against tabulated enthalpies (of metal halides, carbonyls and RuO₄), all four methods put the way from the gaseous precursor to the film too far uphill, by a mean 1.6 to 1.9 eV a molecule (47% to 57% of the mean size). Their spread doesn't show this error, and how it's shared among the steps is unknown.", "That check is of clean faces. Among spectators only two values were checked, water's binding among O on Ru and CO's barrier to burning among O on Rh (with 0.44 of a layer, against the measured 0.5), and the mean absolute error was 0.18 eV (20% of the mean size) in rev-vdW-DF2, 0.33 (37%) in r²SCAN+rVV10, 0.18 (21%) in optB88-vdW and 0.27 (30%) in RPBE. These are too few for a pass.", "A lower arrangement may exist. A fragment that is no step's reactant has seldom had such a start.", "Of 161 random states and tops on covered faces, a search twice as long from another seed found one lower by over 0.1 eV for 29 (18%), by 1.12 eV at most, and only a higher one for 25. It found one for 1 of the 2 that had none.", "In 14 random cases with no spin in the narrower cells, VASP's r²SCAN+rVV10 gave the saddles' heights over their two ends within 0.008 eV of this program's on average (1.0% of their mean size), and 0.04 eV at worst."], "outcome": "The top is a saddle that was converged on DFT's forces, with a negative curvature along its mode. DFT relaxations from its two sides gave the structures before and after it. Those could stop at 0.05 eV/Å, so either may be a shelf and no true minimum.", "top_above_the_reactants_eV": {"covered": {"rev-vdW-DF2": 0.44, "r²SCAN+rVV10": 0.54, "optB88-vdW": 0.55, "RPBE": 0.0, "range": "0.55 eV, 144% of their mean size (0.11 eV without RPBE)"}, "clean": {"rev-vdW-DF2": 0.36, "r²SCAN+rVV10": 0.35, "optB88-vdW": 0.39, "RPBE": 0.33}}, "top_above_the_free_molecule_eV": {"covered": {"rev-vdW-DF2": -1.18, "r²SCAN+rVV10": -1.27, "optB88-vdW": -1.3, "RPBE": 1.57, "range": "2.87 eV, 216% of their mean size (0.12 eV without RPBE)", "signs": "differ, but only by RPBE's"}, "clean": {"rev-vdW-DF2": -3.98, "r²SCAN+rVV10": -4.25, "optB88-vdW": -3.88, "RPBE": -2.01}}, "rise_of_the_top_from_the_clean_face_eV": {"rev-vdW-DF2": 2.8, "r²SCAN+rVV10": 2.98, "optB88-vdW": 2.57, "RPBE": 3.58, "range": "1.01 eV, 34% of their mean size (0.41 eV without RPBE)", "signs": "agree"}, "rates": {"about": "By transition-state theory, at kT/h over the highest in free energy of the top and the two sides, with no tunnelling, diffusion or count of equivalent paths. Where two fragments meet, a constant is per site, and is to be multiplied by both coverages. The adsorbate's atoms vibrate harmonically on a rigid slab, with imaginary modes and those under 50 cm⁻¹ raised to that, which understates the entropy of what is loosely bound. They leave out the layer's own vibrations and the entropy of its arrangements. The products apart have no energy here, so no rise to them is counted.", "°C": [200, 300, 400], "forward": {"rev-vdW-DF2_zero_point_change_to_the_top_eV": -0.03, "rev-vdW-DF2_prefactor_over_the_top_at_300_°C_per_s": "1.0e+13", "log10_rate_constant_per_s": {"rev-vdW-DF2": [8.6, 9.4, 10.0], "r²SCAN+rVV10": [7.6, 8.6, 9.3], "optB88-vdW": [7.5, 8.5, 9.2], "RPBE": [13.0, 13.1, 13.1], "range": [5.5, 4.6, 3.9], "range_without_RPBE": [1.1, 0.9, 0.8]}}, "from_the_gas": {"about": "Of an ideal gas that is trapped at every collision, and then either leaves or takes this step, on 15 sites a nm². It assumes a free way to where the path begins, which may be a ready hole in the layer, so the real chance may be orders of magnitude lower.", "collisions_per_site_and_s_at_10_Pa": [5200.0, 4700.0, 4300.0], "log10_chance_per_collision_if_the_way_in_is_free": {"rev-vdW-DF2": [0.0, 0.0, 0.0], "r²SCAN+rVV10": [0.0, 0.0, 0.0], "optB88-vdW": [0.0, 0.0, 0.0], "RPBE": [-24.6, -21.4, -19.1], "range": [24.6, 21.4, 19.1], "range_without_RPBE": [0.0, 0.0, 0.0]}}}, "in_rev-vdW-DF2": {"apart": {"RuCl4*": "Ru to 2 Ru and 1 Si; Cl to 1 Ru (×4)"}, "along_the_path": {"before": {"eV_against_the_top_on_the_structures_mesh": -0.1, "parting_Ru1–Cl3_Å": 2.52, "bonded": "Ru to 1 Ru and 2 Si; Cl to 1 Ru (×2); Cl to 1 Ru and 1 Si; Ru to a spectator's N"}, "top": {"eV_against_the_top_on_the_structures_mesh": 0.0, "parting_Ru1–Cl3_Å": 3.09, "bonded": "Ru to 2 Ru and 2 Si; Cl to 1 Ru (×2); Cl to 1 Ru and 1 Si; Ru to a spectator's N"}, "after": {"eV_against_the_top_on_the_structures_mesh": -0.02, "parting_Ru1–Cl3_Å": 3.45, "bonded": "Ru to 2 Ru and 1 Si; Cl to 1 Ru (×2); Cl to 1 Ru and 1 Si; Ru to a spectator's N"}}, "at_the_top": {"bonds_to_the_slab_Å": {"Ru1–Ru(s)": [2.58, 2.98], "Ru1–Si(s)": [2.63, 3.03], "Cl2–Ru(s)": [2.41], "Cl3–Si(s)": [2.4], "Cl3–Ru(s)": [2.54], "Cl4–Ru(s)": [2.63]}, "own_bonds_Å": {"Ru1–Cl2": 2.31, "Ru1–Cl4": 2.52, "Ru1–Cl5": 2.36}, "bader_charge_e": -1.31, "bader_charges_e": {"Ru1": 0.7, "Cl2": -0.43, "Cl3": -0.56, "Cl4": -0.49, "Cl5": -0.52}, "work_function_eV": {"the_layer_alone": 2.95, "with_it": 4.38}, "wavenumbers_cm-1": "77 96 130 133 138 160 181 191 193 215 222 239 246 300 331", "to_the_nearest_spectators_Å": ["Ru1–N(l) 2.10", "Cl3–H(l) 2.42", "Ru1–H(l) 2.60"], "structure_Å": "Ru1 0.00 0.00 1.86; Cl2 0.94 2.11 1.87; Cl3 -3.07 0.28 1.61; Cl4 -1.22 -2.21 1.94; Cl5 -0.72 0.12 4.10; Si(s) -1.18 1.52 -0.49; Si(s) 2.03 -0.95 0.48; Ru(s) -0.36 -0.88 -0.54; Ru(s) 1.46 1.35 -0.36; Si(s) -2.93 -0.89 -0.48; Ru(s) -3.84 1.62 -0.40; Ru(s) -2.00 -3.27 -0.34; N(l) 1.90 -0.69 2.42; H(l) -4.71 1.71 2.68; H(l) -1.66 1.94 2.31"}}, "notes": ["Each method takes the free molecule at its own lowest spin, with 0 unpaired electrons in rev-vdW-DF2, but 4 in r²SCAN+rVV10. On the surface they all began from rev-vdW-DF2's spin, so one that favours another may bind it too weakly, by up to several tenths of an eV.", "In RPBE the reactant lies above the free molecule at this structure, so barriers and rates from that state mean little there."], "doubts": ["The barrier to getting through the layer from the gas has no estimate here, and may be what limits this step.", "Some of these results are doubtful; see the notes after them."], "notes_on_the_results": {"doubts": ["RuCl4*, with the layer, moves an atom of the slab by about 1.05 Å, so it doesn't simply lie on the face as that was cut.", "In rev-vdW-DF2 1 of 6 starts of RuCl4* didn't stay as they were. The lowest of those moved an atom of the surface by 2.0 Å, 0.04 eV above the given state.", "On a rigid slab the saddle has no imaginary mode, so its lowest one is left out of the rates.", "The top, with the layer, moves an atom of the slab by about 1.08 Å, so it doesn't simply lie on the face as that was cut."]}, "run_times": ["a search for a fragment's layers with the learned potential PET-MAD (136 atoms): 4,438 s on 16 vCPUs (AMD EPYC).", "anneals by molecular dynamics, and relaxations with a learned potential, and not DFT (100 atoms): 91 s on one shared H100.", "relaxations with a learned potential, and not DFT (100 atoms): 1 s on one shared H100.", "rev-vdW-DF2 relaxation of a slab in our DFT code, 5 runs (100 atoms): 89 to 187 s each on 16 vCPUs (AMD EPYC, Intel Xeon).", "rev-vdW-DF2 single point on a slab in our DFT code, with a search for lower electronic states, 2 runs (100 atoms): 22 to 247 s each on 16 vCPUs (AMD EPYC, Intel Xeon).", "a search for a fragment's poses with the learned potential PET-MAD (69 atoms): 687 s on 16 vCPUs (AMD EPYC).", "a search for a step's saddles with the learned potential PET-MAD, 2 runs (69 to 105 atoms): 426 to 1,362 s each on 16 vCPUs (AMD EPYC).", "a search for a fragment's poses among spectators with the learned potential PET-MAD (105 atoms): 940 s on 16 vCPUs (AMD EPYC).", "rev-vdW-DF2 search for a saddle and its ends in our DFT code, with the learned potential PET-MAD choosing the steps (105 atoms): 2,433 s on 16 vCPUs (Intel Xeon).", "r²SCAN+rVV10 single point on a slab in our DFT code, with a search for lower electronic states, 2 runs (100 to 105 atoms): 153 to 203 s each on 16 vCPUs (AMD EPYC, Intel Xeon).", "optB88-vdW single point on a slab in our DFT code, with a search for lower electronic states, 2 runs (100 to 105 atoms): 31 to 83 s each on 16 vCPUs (AMD EPYC, Intel Xeon).", "RPBE single point on a slab in our DFT code, with a search for lower electronic states, 2 runs (100 to 105 atoms): 46 to 60 s each on 16 vCPUs (AMD EPYC, Intel Xeon).", "rev-vdW-DF2 single point on a slab in our DFT code, with a search for lower electronic states (105 atoms): 129 s on 32 vCPUs (AMD EPYC).", "rev-vdW-DF2 force constants of an adsorbate by finite differences in our DFT code (105 atoms): 744 s on 16 vCPUs (Intel Xeon)."]}